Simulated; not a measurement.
{"formula": "AgTeSe2", "space_group": "I4mm", "property": "orbital make-up of the electronic states", "method": {"name": "r²SCAN, with Löwdin's projections of the states", "program": "our DFT code", "known_error": "In our tests on 61 crystals, our DFT code and VASP agreed within 0.05 eV on a centre and 1 point on a share nine times in ten, but another choice of orbitals often changes a share by 10 to 60% of itself, and typically moves a centre by 0.1 eV, or by 0.3 for an early metal's d and 0.7 for a metal's p."}, "notes": ["Our DFT code projects the states on free atoms' orbitals, made orthogonal by Löwdin's method, and our own script averages over energy, so counts and shares are approximate.", "A shell's centre is the mean energy of the middle 80% of its filled states, over all its element's atoms, and its marks are the means around their 10% and 90% points. Its count includes its share of the bonds, so a formally empty shell has one too.", "Energies are from the Fermi level, and states are counted down to −12 eV, or −17 for Te 5s, Te 5p and Se 4p. A shell may have gaps between its marks, so its centre is a mean and needn't be a level. Weight in a distant band can pull a mark far out, and the centre too.", "Densities of states are of both spins, and are converged to about 5%, except beside narrow peaks and in dips. Those at the Fermi level are averaged over about 0.1 eV, so beside a steep edge they take in its tail.", "The rest of the states lies in shells that aren't named, such as most elements' outer s, or in no orbital, as between the atoms. Most metals' empty p shells aren't projected on, so their neighbours' counts and shares take in part of that weight.", "These states are calculated without spin–orbit coupling, which would split Se 4p and Te 5p."], "caution": "The crystal's structure or ground state is in some doubt; see the notes after the results.", "values": {"filled_shells": {"Ag 4d": {"electrons_per_atom": 9.8, "centre_eV": -4.05, "lower_mark_eV": -5.0, "upper_mark_eV": -2.8}, "Te 5s": {"electrons_per_atom": 1.9, "centre_eV": -11.94, "lower_mark_eV": -14.9, "upper_mark_eV": -6.7}, "Te 5p": {"electrons_per_atom": 3.7, "centre_eV": -4.04, "lower_mark_eV": null, "upper_mark_eV": -1.0}, "Se 4p": {"electrons_per_atom": 4.4, "centre_eV": -3.43, "lower_mark_eV": -6.3, "upper_mark_eV": -1.0}}, "states_at_the_fermi_level_per_eV_per_atom": 0.3, "mean_states_per_eV_per_atom_in_ranges_from_the_fermi_level": {"−1.5 to 0 eV": 0.46, "−0.3 to 0 eV": 0.23, "0 to 0.3 eV": 0.29, "0 to 1.5 eV": 0.42}, "shares_at_the_fermi_level_percent": {"Se 4p": 53, "Te 5p": 33, "Ag 4d": 9, "Te 5s": 1, "the rest": 5}, "states_at_the_fermi_level_per_eV_per_atom_of_its_element": {"Ag 4d": 0.1, "Te 5s": 0.013, "Te 5p": 0.39, "Se 4p": 0.32}}, "structure": {"cell": {"a": 4.113, "c": 11.483}, "sites": [["Ag", "2a", 0, 0, 0], ["Te", "2a", 0, 0, 0.2616], ["Se", "2a", 0, 0, 0.4917], ["Se", "2a", 0, 0, 0.7546]], "relaxed_in": "r²SCAN", "starting_structure": "a calculated one from the Alexandria database"}, "ground_state": {"method": "r²SCAN", "program": "our DFT code", "energy_above_hull_meV_per_atom": 69, "magnetic_order": "none"}, "notes_on_the_results": {"notes": ["Part of Te 5p lies far down, among the s bands, which pull its lower mark down to −8.6 eV, so that isn't given as a value.", "Within 1.5 eV of the Fermi level the density of states, per eV and atom and averaged over about 0.1 eV, is highest (0.73) at the lower end of that range. Within 1.5 eV of the Fermi level it is lowest (0.22) at −0.15 eV.", "The remaining notes are on the crystal's structure and ground state.", "The crystal's relaxation began in space group Imm2 with 4 atoms in the primitive cell, and ended within 0.03 Å of the higher symmetry of space group I4mm.", "Another structure of this formula, one from Alexandria in space group P4/mmm, lies 19 meV per atom below the crystal."]}, "run_times": {"this_property": ["Our DFT code, r²SCAN single point with density of states (4 atoms, 9×9×9 k-mesh, 17×17×17 k-mesh for the density of states): 71 s on 4 vCPUs (Intel Xeon)."]}}